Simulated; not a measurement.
{"formula": "LaScS3", "space_group": "Pnma", "property": "elastic stiffness", "method": {"name": "r²SCAN, from the stresses under strains of about 1% with the atoms relaxed, at 0 K", "program": "dft", "known_error": "In our tests of r²SCAN on semiconductors and insulators without moments, the bulk modulus was typically 6% from the measured one (167 crystals), and the shear modulus 4%, mostly too high (57)."}, "notes": ["The constants are the independent ones, in Voigt's notation, with x along a and y in the plane of a and b.", "The first three moduli are a polycrystal's, as Hill's means of Reuss's and Voigt's bounds, and they give the sound speeds and the Debye temperature. The hydrostatic bulk modulus is a single crystal's, in the limit of zero pressure. The minimum conductivity is Cahill's estimate of what vibrations alone would carry in the same solid fully disordered, at high temperature, and isn't the crystal's.", "An elastically stable crystal can still have unstable vibrations.", "The remaining notes are on the crystal's structure and ground state.", "The gap in r²SCAN is typically 20 to 30% too narrow, by our tests."], "structure": {"cell": {"a": 7.205, "b": 9.639, "c": 6.588}, "sites": [["La", "4c", 0.0929, 0.25, 0.4677], ["Sc", "4a", 0, 0, 0], ["S", "4c", 0.468, 0.25, 0.6172], ["S", "8d", 0.1897, 0.558, 0.6825]], "relaxed_in": "r²SCAN", "starting_structure": "a calculated one from the Materials Project"}, "values": {"bulk_modulus_GPa": 79.2, "shear_modulus_GPa": 38.2, "young_modulus_GPa": 98.7, "poisson_ratio": 0.29, "elastically_stable": true, "elastic_constants_GPa": {"C11": 147, "C12": 55.0, "C13": 64.3, "C22": 133, "C23": 49.4, "C33": 105, "C44": 31.1, "C55": 42.8, "C66": 49.7}, "density_g_per_cm3": 4.07, "hydrostatic_bulk_modulus_GPa": 78.2, "bulk_modulus_bounds_GPa": [78.2, 80.2], "shear_modulus_bounds_GPa": [37.2, 39.1], "universal_anisotropy_index": 0.28, "bulk_over_shear_modulus": 2.07, "young_moduli_along_x_y_z_GPa": [102, 104, 71.0], "linear_compressibilities_along_x_y_z_per_TPa": [2.62, 4.25, 5.93], "longitudinal_sound_speed_km_per_s": 5.66, "transverse_sound_speed_km_per_s": 3.06, "mean_sound_speed_km_per_s": 3.42, "debye_temperature_K": 359, "minimum_lattice_thermal_conductivity_W_per_m_K": 0.81}, "ground_state": {"method": "r²SCAN", "program": "dft", "energy_above_hull_meV_per_atom": 0, "magnetic_order": "none"}, "run_times": {"this_property": ["r²SCAN relaxation in a fixed cell for the elastic constants, 2 runs (20 atoms, 54 k-points, 4 steps): 4 s each on one H100 GPU.", "r²SCAN relaxation in a fixed cell for the elastic constants, 5 runs (20 atoms, 54 k-points): from 15 s (1 step) to 36 s (4 steps) on 16 vCPUs (Intel Xeon), summing to 2.2 min.", "Together these used 36 vCPU-minutes and 7 s of an H100."]}}